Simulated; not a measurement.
{"formula": "BaMo2O5(SeO3)2", "space_group": "Cmc2_1", "property": "electronic permittivity and Born charges", "method": {"name": "HSE06 perturbation theory, with the ions held, on the structure from r²SCAN", "program": "dft", "known_error": "In our tests of HSE06 on 19 crystals without moments, the electronic permittivity was typically 2% from the measured one, and at worst 35% too low."}, "notes": ["The indices and the reflectance, at normal incidence, hold well below the gap and above the vibrations, and the polarisability is by Clausius and Mossotti's relation. A single permittivity is a mean over directions, and the single index and the reflectance follow from the mean electronic permittivity. The principal indices are listed lowest first, and the birefringence is their spread.", "Tensors have x along a and y in the plane of a and b, and a Born tensor is that of the atom at its site's listed position, with a row for each direction of the field. An element's sites are numbered in the structure's order.", "The structure's stability wasn't tested in HSE06.", "The remaining notes are on the crystal's structure and ground state.", "The gap in r²SCAN is typically 20 to 30% too narrow, by our tests."], "structure": {"cell": {"a": 15.847, "b": 7.99, "c": 7.847}, "sites": [["Ba", "4a", 0, 0.2281, 0], ["Mo", "8b", 0.1082, 0.2661, 0.4886], ["Se", "8b", 0.2087, 0.0849, 0.1384], ["O", "4a", 0, 0.184, 0.4106], ["O", "8b", 0.0897, 0.2422, 0.7026], ["O", "8b", 0.0915, 0.4757, 0.4582], ["O", "8b", 0.1409, 0.2263, 0.2258], ["O", "8b", 0.1424, 0.0066, 0.9886], ["O", "8b", 0.2354, 0.2784, 0.5095]], "relaxed_in": "r²SCAN", "starting_structure": "a calculated one from the Materials Project"}, "values": {"electronic_permittivity": 3.49, "refractive_index": 1.87, "principal_refractive_indices": [1.802, 1.843, 1.958], "birefringence": 0.156, "reflectance_below_the_gap": 0.092, "electronic_polarisability_Å3_per_formula_unit": 26.9, "electronic_permittivity_tensor": [[3.83, 0, 0], [0, 3.25, 0], [0, 0, 3.4]], "born_charges_e": [{"site": "Ba", "mean": 3.05, "tensor": [[3.15, 0, 0], [0, 2.91, -0.28], [0, -0.08, 3.09]]}, {"site": "Mo", "mean": 5.74, "tensor": [[7.32, 0.27, 0.19], [0.48, 4.7, 0.13], [0.55, -0.79, 5.21]]}, {"site": "Se", "mean": 3.11, "tensor": [[3.32, 0.85, -0.95], [0.83, 2.97, 0.52], [-0.82, 0.81, 3.03]]}, {"site": "O1", "mean": -2.67, "tensor": [[-5.56, 0, 0], [0, -1.18, -0.36], [0, -0.31, -1.27]]}, {"site": "O2", "mean": -1.49, "tensor": [[-1.1, -0.06, 0.34], [-0.05, -0.68, 0.18], [0.37, 0.4, -2.71]]}, {"site": "O3", "mean": -1.47, "tensor": [[-1.02, 0.34, -0.05], [0.33, -2.64, 0.21], [-0.1, 0.58, -0.74]]}, {"site": "O4", "mean": -2.07, "tensor": [[-1.96, 0.73, 0.77], [0.55, -1.38, -0.56], [0.99, -1.11, -2.87]]}, {"site": "O5", "mean": -1.91, "tensor": [[-1.8, -0.52, -0.55], [-0.77, -2.39, -0.94], [-0.62, -0.5, -1.56]]}, {"site": "O6", "mean": -2.09, "tensor": [[-3.55, -1.29, -1.24], [-0.92, -1.45, -0.58], [-0.91, -0.51, -1.28]]}]}, "ground_state": {"method": "r²SCAN", "program": "dft", "energy_above_hull_meV_per_atom": 0, "magnetic_order": "none"}, "run_times": {"this_property": ["HSE06 single point (32 atoms, 16 k-points): 51 s on 16 vCPUs (AMD EPYC).", "HSE06 DFPT permittivity and Born charges with their ground state (32 atoms, 16 k-points, further k-points of its own for the field's response): 2.4 min on 32 vCPUs (Intel Xeon).", "Together these used 91 vCPU-minutes."]}}